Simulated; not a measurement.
{"formula": "LaSiO3F", "space_group": "P-62c", "property": "band gap", "method": {"name": "HSE06, without phonons or spin–orbit coupling, but for the values that name the coupling", "program": "dft"}, "values": {"band_gap_eV": 7.34, "gap_type": "indirect", "valence_top_at": "K", "conduction_bottom_at": "Γ", "least_direct_gap_eV": 7.44, "least_direct_gap_at": "Γ", "band_gap_with_spin_orbit_eV": 7.26}, "structure": {"cell": {"a": 7.082, "c": 10.892}, "sites": [["La", "6g", 0.3558, 0, 0], ["Si", "6h", 0.0468, 0.7751, 0.25], ["O", "6h", 0.2351, 0.0414, 0.25], ["O", "12i", 0.0772, 0.6815, 0.1232], ["F", "2a", 0, 0, 0], ["F", "4f", "1/3", "2/3", 0.5749]], "relaxed_in": "r²SCAN", "starting_structure": "a measured one from the Crystallography Open Database"}, "ground_state": {"method": "r²SCAN", "program": "dft", "energy_above_hull_meV_per_atom": 0, "band_gap_eV": 5.5, "magnetic_order": "none"}, "notes_on_the_results": {"notes": ["The gap with spin–orbit coupling is HSE06's, less the 0.08 eV that the coupling takes from the gap in r²SCAN on this structure."], "on_the_method": {"known_error": "In our tests on 19 crystals other than halides to which it gave over 6 eV, HSE06 missed the measured gap, mostly an edge of absorption, by 0.65 eV on average, and was usually too narrow."}}, "run_times": {"this_property": ["HSE06 single point (36 atoms, 18 k-points): 26 s on 16 vCPUs (AMD EPYC).", "r²SCAN+SOC single point with band energies (36 atoms, 48 k-points, with a search for the band edges over many further k-points): 99 s on 16 vCPUs (AMD EPYC).", "Together these used 33 vCPU-minutes.", "Of these, the runs added for a study of the band edges with spin–orbit coupling (methods run: r²SCAN+SOC) used 26 vCPU-minutes.", "A calculation may also rest on runs that weren't added for it."]}}